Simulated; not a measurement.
{"step": "Al(CH3)2(Cp)* → Al(CH3)2* + (Cp)*", "abbreviations": {"Cp": "cyclopentadienyl, C5H5"}, "face": "NiAl(100)", "about": "Part of a network of reactions for the thermal atomic layer deposition of NiAl on itself. The slab was cut from the crystal at rev-vdW-DF2's lattice (a = 2.881 Å), and is 8.6 Å thick, with its lowest 57% of atoms held and Al outermost. In rev-vdW-DF2 its surface energy is 26% above that of the lowest face that was tried, (110), at chemical potentials midway between those of the film's equilibria with its two neighbouring solids. In rev-vdW-DF2's tests of this slab with Cl, CO and an adatom, a finer k-mesh than the energies' moved an energy of adsorption by up to 0.02 eV (1.4%), a wider cell (where the site was the same) by 0.007 eV (0.4%), and more held layers by 0.03 eV (1.9%), where the percentages are of those energies' mean size.", "method": "Plane-wave PAW DFT in our DFT code. rev-vdW-DF2 made the structures and vibrations, from starts that learned potentials proposed, and r²SCAN+rVV10, optB88-vdW and RPBE are single points on those structures. optB88-vdW is close kin to rev-vdW-DF2, so their agreement shows little, and RPBE has no dispersion, so it binds large fragments too weakly. A star marks what is adsorbed. Each fragment is alone in its cell on a clean face, where a film that grows is crowded and rough. Energies are electronic, with no zero-point energy unless they say so. The slab is Al48Ni36, with its lowest 48 atoms held, in a cell of 1.00 nm² by 27.5 Å, with a dipole correction. Its k-mesh is 2×2 shifted for structures and 3×3 shifted for energies, which are extrapolated from a Gaussian smearing of 0.2 eV. Each energy had a search for lower electronic states. rev-vdW-DF2's also tested for a magnet, and the other methods have spin only where it found one. Wavenumbers are with the slab held still, so by the reduced mass the stretch of a bond to one of its atoms is too low, by up to about half where that atom is much the lighter. Reactants and products are each at their lowest found, and apart, from runs that aren't among those timed here. Free molecules and solids were relaxed in rev-vdW-DF2 too, in cells and meshes of their own, and each method has one cutoff for them and the slab. Atoms count as bonded within 1.22 times the sum of their covalent radii plus 0.1 Å, and hollows of different stacking aren't told apart.", "search": "The learned potential PET-MAD began 32 scans, and refined the lowest, which it also tried at 24 other places. Another learned potential climbed from 32 copies of the lowest tops. DFT tried 4 of the lowest paths, and a lower one may exist. Moves between sites and conformers are taken to be faster than the step. One calculator jumped between all these structures, which is the likely cause of any warning on its trajectory's energy.", "known_errors": ["Against 15 barriers of small molecules on Ru, Rh, Ir and NiAl, derived from measurements (three are those of functionals that match molecular beams, one of them RPBE), the mean absolute error was 0.41 eV (46% of the mean size) in rev-vdW-DF2, 0.50 (55%) in r²SCAN+rVV10, 0.35 (39%) in optB88-vdW and 0.16 (18%) in RPBE. On average rev-vdW-DF2 put the 7 from the gas 0.56 eV (77%) too low, the 5 splittings on the surface 0.29 eV (31%) too low and the 3 recombinations 0.28 eV (22%) too high. In rev-vdW-DF2, 29 differences between them of over 0.2 eV (0.87 on average) were 58% off, and 86% had the right sign. So rev-vdW-DF2 missed our pass mark (0.2 eV and 25%, with differences under 50% off and 85% right in sign). RPBE met it. Trends between faces are barely tested. No measured case had a halogen, a precursor or a large ligand, or was on Mo or a silicide.", "In all 26 whole reactions that were checked against tabulated enthalpies (of metal halides, carbonyls and RuO₄), all four methods put the way from the gaseous precursor to the film too far uphill, by a mean 1.6 to 1.9 eV a molecule (47% to 57% of the mean size). Their spread doesn't show this error, and how it's shared among the steps is unknown.", "A random 162 steps were searched again on PET-MAD alone, about three times as hard and from another seed. In rev-vdW-DF2 its top was over 0.1 eV lower (about 14% of a typical barrier) in 24, and that much higher in 11. Only 10 of the lower ones were converged saddles that lead to the products, and those were at most 0.5 eV lower.", "As a test of the program alone, VASP made r²SCAN+rVV10 single points on the same structures for 1099 steps of smaller fragments without spin. Its barriers differed from our DFT code's by a mean 0.004 eV (0.6% of their mean size), and by at most 0.03."], "outcome": "In DFT a rough band between a minimum of the reactants and one of the products showed no saddle above both, so the top is the highest minimum on it.", "top_above_the_reactants_eV": {"r²SCAN+rVV10": 0.11, "optB88-vdW": 0.19, "RPBE": 0.05}, "top_above_the_free_molecule_eV": {"r²SCAN+rVV10": -2.68, "optB88-vdW": -2.6, "RPBE": -1.09, "signs": "agree"}, "reaction_energy_eV": {"rev-vdW-DF2": -0.59, "r²SCAN+rVV10": -0.73, "optB88-vdW": -0.51, "RPBE": -0.81, "range": "0.30 eV, 45% of their mean size (0.22 eV without RPBE)", "signs": "agree"}, "rates": {"about": "By transition-state theory, at kT/h over the highest in free energy of the top and the two sides, with no tunnelling, diffusion or count of equivalent paths. Where two fragments meet, a constant is per site, and is to be multiplied by both coverages. The adsorbate's atoms vibrate harmonically on a rigid slab, with imaginary modes and those under 50 cm⁻¹ raised to that, which understates the entropy of what is loosely bound.", "°C": [200, 300, 400], "forward": {"rev-vdW-DF2_zero_point_change_to_the_top_eV": 0.02, "rev-vdW-DF2_prefactor_over_the_top_at_300_°C_per_s": "5.1e+14", "log10_rate_constant_per_s": {"rev-vdW-DF2": [12.4, 12.9, 13.1], "r²SCAN+rVV10": [13.0, 13.1, 13.1], "optB88-vdW": [12.3, 12.8, 13.1], "RPBE": [13.0, 13.1, 13.1], "range": [0.7, 0.3, 0.0], "range_without_RPBE": [0.7, 0.3, 0.0]}}, "backward": {"rev-vdW-DF2_zero_point_change_to_the_top_eV": 0.0, "rev-vdW-DF2_prefactor_over_the_top_at_300_°C_per_s": "4.2e+13", "log10_rate_constant_per_s": {"rev-vdW-DF2": [5.3, 6.8, 7.8], "r²SCAN+rVV10": [4.5, 5.8, 6.7], "optB88-vdW": [6.0, 7.4, 8.4], "RPBE": [3.6, 5.1, 6.1], "range": [2.4, 2.3, 2.3], "range_without_RPBE": [1.5, 1.6, 1.7]}}, "from_the_gas": {"about": "Of an ideal gas that is trapped at every collision, and then either leaves or takes this step, on 15 sites a nm².", "collisions_per_site_and_s_at_10_Pa": [7300.0, 6600.0, 6100.0], "log10_chance_per_collision": {"rev-vdW-DF2": [0.0, 0.0, 0.0], "r²SCAN+rVV10": [0.0, 0.0, 0.0], "optB88-vdW": [0.0, 0.0, 0.0], "RPBE": [0.0, 0.0, 0.0], "range": [0.0, 0.0, 0.0], "range_without_RPBE": [0.0, 0.0, 0.0]}}}, "in_rev-vdW-DF2": {"apart": {"Al(CH3)2(Cp)*": "Al to 2 Al; C to 1 Al (×5)", "Al(CH3)2*": "Al to 4 Al; C to 1 Al", "(Cp)*": "C to 1 Al (×5)"}, "along_the_path": {"before": {"eV_against_the_top_on_the_structures_mesh": 0.0, "parting_Al1–C10_Å": 2.7, "bonded": "Al to 2 Al; C to 1 Al (×4)"}, "top": {"eV_against_the_top_on_the_structures_mesh": 0.0, "parting_Al1–C10_Å": 2.7, "bonded": "Al to 2 Al; C to 1 Al (×4)"}, "after": {"eV_against_the_top_on_the_structures_mesh": -0.28, "parting_Al1–C10_Å": 5.03, "bonded": "Al to 4 Al; C to 1 Al (×5)"}}, "at_the_top": {"bonds_to_the_slab_Å": {"Al1–Al(s)": [2.63, 3.07], "C10–Al(s)": [2.09], "C12–Al(s)": [2.04], "C14–Al(s)": [2.45], "C18–Al(s)": [2.06]}, "own_bonds_Å": {"Al1–C2": 1.98, "Al1–C6": 1.98, "C10–C12": 1.57, "C12–C14": 1.49, "C14–C16": 1.38, "C10–C18": 1.58, "C16–C18": 1.47}, "bader_charge_e": "not given, as its basins were doubtful", "work_function_eV": {"clean": 4.22, "with_it": 4.09}, "largest_move_of_a_slab_atom_Å": 0.13, "wavenumbers_cm-1": "33 52 76 86 93 105 128 142 147 169 213 219 255 317 382 532 544 557 561 588 628 643 676 692 735 759 809 827 889 915 946 968 986 1057 1073 1136 1165 1170 1202 1229 1306 1386 1388 1392 1400 1468 2812 2903 2908 2965 2968 2970 2974 2980 2992 3060 3079", "structure_Å": "Al1 0.00 0.00 2.53; C2 -1.20 -1.01 3.74; H3 -1.87 -1.73 3.22; H4 -0.66 -1.55 4.53; H5 -1.86 -0.28 4.24; C6 1.34 1.17 3.42; H7 2.27 1.30 2.84; H8 1.61 0.78 4.41; H9 0.92 2.18 3.57; C10 1.63 -2.07 1.94; H11 1.53 -1.56 2.93; C12 0.66 -3.32 1.92; H13 -0.17 -3.24 2.64; C14 1.55 -4.48 2.21; H15 1.18 -5.46 2.50; C16 2.88 -4.11 2.28; H17 3.69 -4.78 2.55; C18 3.08 -2.69 1.95; H19 3.79 -2.17 2.61; Al(s) -0.89 0.48 0.10; Al(s) 1.48 -1.12 0.09; Al(s) -0.09 -3.51 0.03; Al(s) 2.31 -5.13 -0.03; Al(s) 3.89 -2.70 0.05"}}, "notes": ["Another path has a saddle in rev-vdW-DF2, at +0.35 eV from this top.", "No barrier was sought between the gas and its adsorbed state."], "doubts": ["Some of these results are doubtful; see the notes after them."], "notes_on_the_results": {"doubts": ["Al(CH3)2(Cp)* has a ring that lies on the slab, and holds its Al by only one carbon, so it's well on the way to splitting."]}, "run_times": ["a search for a fragment's poses with the learned potential PET-MAD (103 atoms): 1,911 s on 16 vCPUs (Intel Xeon).", "a search for a step's saddles with the learned potential PET-MAD (103 atoms): 2,695 s on 16 vCPUs (AMD EPYC).", "rev-vdW-DF2 search for a saddle and its ends in our DFT code, with the learned potential PET-MAD choosing the steps, 2 runs (103 atoms): 454 to 1,793 s each on 16 vCPUs (AMD EPYC, Intel Xeon).", "rev-vdW-DF2 relaxation of a slab in our DFT code (84 atoms): 53 s on 16 vCPUs (Intel Xeon).", "rev-vdW-DF2 single point on a slab in our DFT code, with a search for lower electronic states, 3 runs (84 to 103 atoms): 37 to 755 s each on 16 vCPUs (AMD EPYC, Intel Xeon).", "r²SCAN+rVV10 single point on a slab in our DFT code, with a search for lower electronic states, 2 runs (84 to 103 atoms): 130 to 150 s each on 16 vCPUs (AMD EPYC).", "optB88-vdW single point on a slab in our DFT code, with a search for lower electronic states, 2 runs (84 to 103 atoms): 51 to 73 s each on 16 vCPUs (Intel Xeon).", "RPBE single point on a slab in our DFT code, with a search for lower electronic states, 2 runs (84 to 103 atoms): 32 to 44 s each on 16 vCPUs (AMD EPYC, Intel Xeon).", "searches for saddles and their ends with a learned potential, and not DFT (103 atoms): 16 s on one shared H100.", "rev-vdW-DF2 force constants of an adsorbate by finite differences in our DFT code, 4 runs (103 atoms): 385 to 810 s each on 16 vCPUs (AMD EPYC, Intel Xeon)."]}